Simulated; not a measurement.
{"formula": "La2Pt5Zn3", "space_group": "Ibam", "property": "plasma frequency and Fermi velocity", "method": {"name": "r²SCAN", "program": "The DFT code and BoltzTraP2 26.3.1", "known_error": "In our tests on 28 metals, its plasma frequencies missed the measured ones by 13% in the median and were mostly too high, most of all in the magnets Fe and FeSn, at 1.7 and 2.6 times the measured."}, "notes": ["BoltzTraP2 interpolated the bands from 1976 irreducible k-points. The sums over the Fermi surface are at 300 K, without spin–orbit coupling. The plasma frequency is Drude's, unscreened. All electrons are taken to have one mean free path λ, which isn't calculated. Correlations that make electrons heavier are left out."], "structure": {"cell": {"a": 10.722, "b": 12.441, "c": 5.774}, "sites": [["La", "8j", 0.2284, 0.1251, 0], ["Pt", "4a", 0, 0, 0.25], ["Pt", "8g", 0, 0.2897, 0.25], ["Pt", "8j", 0.1754, 0.3956, 0], ["Zn", "4b", 0.5, 0, 0.25], ["Zn", "8j", 0.0958, 0.8557, 0]], "relaxed_in": "r²SCAN", "starting_structure": "a calculated one from the Alexandria database"}, "values": {"plasma_frequency_eV": 2.86, "rms_fermi_velocity_1e5_m_per_s": 4.78, "resistivity_times_mean_free_path_1e-16_ohm_m2": 31.7, "lowest_plasma_frequency_eV": 2.23, "highest_plasma_frequency_eV": 3.6, "resistivity_times_mean_free_path_along_best_axis_1e-16_ohm_m2": 22.7, "resistivity_times_mean_free_path_along_worst_axis_1e-16_ohm_m2": 44.3}, "ground_state": {"method": "r²SCAN", "program": "dft", "energy_above_hull_meV_per_atom": 71, "magnetic_order": "none"}, "notes_on_the_results": {"notes": ["The plasma frequency is 3.60 eV along b, 2.58 along a and 2.23 along c, with a root mean square of 2.86. On their own k-mesh, these sums have 0.26 states per eV and atom at the Fermi level.", "The resistivity times λ is 22.7 × 10⁻¹⁶ Ω m² along b, 35.8 along a and 44.3 along c, with a harmonic mean of 31.7."]}, "run_times": {"this_property": ["r²SCAN single point with band energies, 11 runs (20 atoms, 144 k-points): from 34 s (bands at 51 k-points) to 5.0 min (bands at 659 k-points) on 16 vCPUs, summing to 24 min.", "BoltzTraP2, band interpolation and Boltzmann transport, 5 runs (20 atoms): from 3 s (8 bands, 51 irreducible k-points) to 31 s (9 bands, 1,976 irreducible k-points) on 4 vCPUs (Intel Xeon), summing to 44 s.", "Together these used 6.6 vCPU-hours."]}}